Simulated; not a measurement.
{"formula": "RbPbBiBr6", "space_group": "P-31c", "property": "electric field gradients and quadrupole couplings", "method": {"name": "r²SCAN+rVV10", "program": "dft", "known_error": "In our tests on 74 crystals, 83 quadrupole couplings of various elements lay typically 10% from the measured ones, and within 25% four times in five, though small ones can be far off."}, "notes": ["The gradients are for atoms at rest. Vzz is the tensor's principal value of largest size. A coupling is the size of eQVzz/h, for the isotope's tabulated quadrupole moment Q (Stone, IAEA, INDC(NDS)-0833, 2021, and for Bi arXiv:2503.19488). The gradients are calculated with harder PAW data than usual, which can change the gradients at elements other than Bi by about a tenth.", "Spin–orbit coupling is left out, which can move the gradients at and beside Pb and Bi. In our tests it moved some heavy elements' by next to nothing, and Bi's in Bi₂Se₃ by over half.", "The remaining notes are on the crystal's structure and ground state.", "Without spin–orbit coupling, the gap in r²SCAN+rVV10 of a compound of Pb, Bi or Po can be far wider than the real one, as it is in PbTe and Bi₂Te₃.", "With spin–orbit coupling a gap in r²SCAN+rVV10 is usually too narrow, so it needn't be nearer the real one than the gap without."], "caution": "Some of these results are doubtful; see the notes after them.", "values": {"sites": {"Rb": {"Vzz_1e21_V_per_m2": 0.35, "asymmetry": 0.0, "isotope": "87Rb", "quadrupole_coupling_size_MHz": 1.13, "highest_NQR_line_MHz": 0.564}, "Pb": {"Vzz_1e21_V_per_m2": 2.1, "asymmetry": 0.0}, "Bi": {"Vzz_1e21_V_per_m2": -0.122, "asymmetry": 0.0, "Vzz_axis": "along c", "isotope": "209Bi", "quadrupole_coupling_size_MHz": 1.25, "highest_NQR_line_MHz": 0.208}, "Br": {"Vzz_1e21_V_per_m2": 16.9, "asymmetry": 0.99, "isotope": "79Br", "quadrupole_coupling_size_MHz": 126, "highest_NQR_line_MHz": 72.6}}}, "structure": {"cell": {"a": 7.629, "c": 14.049}, "sites": [["Rb", "2b", 0, 0, 0], ["Pb", "2c", "1/3", "2/3", 0.25], ["Bi", "2d", "2/3", "1/3", 0.25], ["Br", "12i", 0.0155, 0.3816, 0.6285]], "relaxed_in": "r²SCAN+rVV10", "starting_structure": "a calculated one from the Alexandria database"}, "ground_state": {"method": "r²SCAN+rVV10", "program": "dft", "energy_above_hull_meV_per_atom": 37, "magnetic_order": "none"}, "notes_on_the_results": {"notes": ["By Löwdin's projections, Bi's p orbital along the axis of Vzz holds 0.66 electrons, and the two across it 0.66 each on average. These counts move charge from anions to cations, so they compare only between sites with like neighbours, and to about 0.03 electron. In our tests an imbalance of under 0.2 electron followed the gradient poorly.", "Where the asymmetry is near 1, Vzz's sign and axis say little."]}, "run_times": {"this_property": ["r²SCAN+rVV10 single point with electric field gradients (18 atoms, 75 k-points, 800 eV cutoff): 33 s on 16 vCPUs (AMD EPYC).", "r²SCAN+rVV10 single point (18 atoms, 75 k-points): 16 s on 16 vCPUs (Intel Xeon).", "Together these used 13 vCPU-minutes."]}}